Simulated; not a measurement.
{"formula": "Cu4As", "space_group": "I4/m", "property": "orbital make-up of the electronic states", "method": {"name": "r²SCAN, with Löwdin's projections of the states", "program": "our DFT code", "known_error": "In our tests on 61 crystals, our DFT code and VASP agreed within 0.05 eV on a centre and 1 point on a share nine times in ten, but another choice of orbitals often changes a share by 10 to 60% of itself, and typically moves a centre by 0.1 eV, or by 0.3 for an early metal's d and 0.7 for a metal's p."}, "notes": ["Our DFT code projects the states on free atoms' orbitals, made orthogonal by Löwdin's method, and our own script averages over energy, so counts and shares are approximate.", "A shell's centre is the mean energy of the middle 80% of its filled states, over all its element's atoms, and its marks are the means around their 10% and 90% points. Its count includes its share of the bonds, so a formally empty shell has one too.", "Energies are from the Fermi level, and states are counted down to −12 eV, or −17 for As 4s and As 4p. A shell may have gaps between its marks, so its centre is a mean and needn't be a level. Weight in a distant band can pull a mark far out, and the centre too.", "Densities of states are of both spins, and are converged to about 5%, except beside narrow peaks and in dips. Those at the Fermi level are averaged over about 0.1 eV, so beside a steep edge they take in its tail.", "The rest of the states lies in shells that aren't named, such as most elements' outer s, or in no orbital, as between the atoms. Most metals' empty p shells aren't projected on, so their neighbours' counts and shares take in part of that weight."], "caution": "The crystal's structure or ground state is in some doubt; see the notes after the results.", "values": {"filled_shells": {"Cu 3d": {"electrons_per_atom": 9.7, "centre_eV": -3.28, "lower_mark_eV": -4.7, "upper_mark_eV": -2.1}, "As 4s": {"electrons_per_atom": 1.8, "centre_eV": -11.56, "lower_mark_eV": -13.4, "upper_mark_eV": -2.6}, "As 4p": {"electrons_per_atom": 4.0, "centre_eV": -4.84, "lower_mark_eV": -7.6, "upper_mark_eV": -0.9}}, "states_at_the_fermi_level_per_eV_per_atom": 0.3, "mean_states_per_eV_per_atom_in_ranges_from_the_fermi_level": {"−1.5 to 0 eV": 0.36, "−0.3 to 0 eV": 0.29, "0 to 0.3 eV": 0.3, "0 to 1.5 eV": 0.25}, "shares_at_the_fermi_level_percent": {"As 4p": 30, "Cu 3d": 27, "As 4s": 5, "the rest": 38}, "states_at_the_fermi_level_per_eV_per_atom_of_its_element": {"Cu 3d": 0.1, "As 4s": 0.073, "As 4p": 0.45}}, "structure": {"cell": {"a": 5.833, "c": 3.677}, "sites": [["Cu", "8h", 0.1921, 0.3962, 0], ["As", "2a", 0, 0, 0]], "relaxed_in": "r²SCAN", "starting_structure": "a calculated one from the Alexandria database"}, "ground_state": {"method": "r²SCAN", "program": "our DFT code", "energy_above_hull_meV_per_atom": 62, "magnetic_order": "none"}, "notes_on_the_results": {"notes": ["Within 1.5 eV of the Fermi level the density of states, per eV and atom and averaged over about 0.1 eV, is highest (0.53) at the lower end of that range. Within 1.5 eV of the Fermi level it is lowest (0.20) at +0.90 eV.", "The remaining notes are on the crystal's structure and ground state.", "Learned potentials relaxed some other structures of this formula and put them higher, and DFT didn't calculate them, so one may still be lower."]}, "run_times": {"this_property": ["Our DFT code, r²SCAN single point with density of states (5 atoms, 11×11×11 k-mesh, 21×21×21 k-mesh for the density of states): 17 s on 16 vCPUs (AMD EPYC)."]}}